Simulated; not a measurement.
{"material": "YIn₃ on ZnO(0001)", "family": "contacts to zinc oxide and gallium oxide", "design": {"semiconductor": "ZnO", "face": "(0001)", "contact": "YIn3"}, "name": "YIn₃ on ZnO(0001)", "semiconductor": "ZnO", "semiconductor_face": "(0001)", "contact": "YIn3", "contact_structure": "relaxed from COD 1539399", "contact_space_group": "Pm-3m", "spin": "none, so any magnetic order is left out", "terminating_element": null, "segregated_element": null, "method": "Periodic cells of alternating semiconductor and contact, each with two interfaces and its own orientation of the contact, which takes the strain. The learned potential PET-MAD chose each cell's endings and arrangement. Our DFT code then relaxed all but the semiconductor's middle in r²SCAN (PAW, 480 eV). A barrier joins r²SCAN's Fermi level to the bulk's HSE06 band edges through the electrostatic potential in that middle, with spin–orbit coupling in the valence edge. It is the named face's, and the interface energy is the mean of that face's and the opposite one's. The interface energy is against the bulk semiconductor and the strained contact, whose strain energy is the learned potential's, at the chemical potentials given, which are in the middle of any range that is left free, and against the pure element for any added atoms. That with no reservoir has each cell at the potentials that favour it least, of those that the two crystals allow. A relaxation has settled once its forces are under 0.12 eV/Å and the next step promises under 0.03 eV, or once they are under 0.35 eV/Å and two steps have gained under 0.03 eV.", "check_against_measurements": {"summary": "This method failed its comparison with measurements on such contacts. Against published electron barriers of 28 contacts on ZnO and β-Ga₂O₃, it was 0.57 eV off (root mean square), and 0.28 eV too low on average. The difference between two contacts was 0.75 eV off, which is worse than the 0.25 eV of predicting none, as it makes barriers vary with the metal far more than measured ones do. Compounds and interface energies are unchecked. That comparison came before the search was made to favour stoichiometric faces, and a rerun of most of its cases was still worse than predicting none. The calculated gaps of ZnO and β-Ga₂O₃ are only 2.50 and 4.19 eV, against a measured 3.35 (as quoted in Allen's thesis, University of Canterbury, 2008) and 4.88 (as quoted by Mock et al., Physical Review B 96, 245205, 2017), so hole barriers are probably too low. So these values are this method's, and aren't known to be a real contact's.", "properties": {}}, "notes": ["on this polar face the barrier is rough, as the potential's slope in the semiconductor's middle is followed in a straight line to the face", "every interface is clean and at 0 K; the search lets the outer 3 to 4 Å of each crystal mix, which for a reactive metal can take up most or all of the contact, as that may be only 11 Å thick", "the search is short and can miss the lowest arrangement, and the barriers have no image lowering or band bending", "the k-mesh is shifted to leave out the zone's centre, so states at a band's very edge aren't sampled; a negative barrier means that the Fermi level lies in the band, and its size is rough", "VASP supplied the band edges' small steps from the k-mesh to the true extrema, and the spin–orbit shift", "in choosing the cells, any more or less O than a stoichiometric face has was priced at whichever end of the semiconductor's range of chemical potentials favours it least", "the search could add or remove outer atoms, so the element that meets the contact needn't be the one that usually ends this face"], "caution": "Some of these results are doubtful; see the notes after them.", "electron_barrier_eV": -0.66, "hole_barrier_eV": 3.16, "hse06_band_gap_eV": 2.5, "interface_energy_J_per_m2": -2.44, "interface_energy_with_no_reservoir_J_per_m2": -0.12, "values_are": "means over the cells", "cells_without_a_result": 0, "barrier_standard_error_eV": 0.27, "barrier_standard_error_is": "from the 0.27 eV by which such a contact's cells usually scatter", "chemical_potentials_against_the_elements_eV": {"Zn": -1.64, "O": -1.64, "Y": -1.08, "In": -0.36}, "cells": [{"contact_face": "(111)", "contact_strains_percent": [-0.7, -0.7], "area_angstrom2": 36.3, "formula": "In16O36Y9Zn32", "electron_barrier_eV": -0.66, "hole_barrier_eV": 3.16, "interface_energy_J_per_m2": -2.44, "rough_electron_barrier_at_the_opposite_face_eV": -0.29, "depth_of_the_deepest_atom_whose_bonding_differs_from_the_bulks_angstrom": 5.1, "k_mesh": [6, 6, 1], "largest_force_eV_per_angstrom": 0.065, "relaxation_settled": true, "thickest_mixed_layer_angstrom": 1.1, "contact_atoms": 25, "contact_atoms_over_3.6_angstrom_from_the_semiconductors": 17, "structure_from_the_learned_potential": {"lattice_angstrom": [[6.478, 0.0, 0.0], [-3.239, 5.61, 0.0], [-2.301, -4.321, 40.122]], "species": ["In", "In", "In", "Y", "O", "In", "Y", "Y", "O", "O", "O", "O", "Zn", "Zn", "Zn", "Zn", "O", "O", "O", "O", "Zn", "Zn", "Zn", "Zn", "O", "O", "O", "O", "Zn", "Zn", "Zn", "Zn", "O", "O", "O", "O", "Zn", "Zn", "Zn", "Zn", "O", "O", "O", "O", "Zn", "Zn", "Zn", "Zn", "O", "O", "O", "O", "Zn", "Zn", "Zn", "Zn", "O", "O", "O", "O", "Zn", "Zn", "Zn", "Zn", "Zn", "Zn", "O", "O", "Zn", "Zn", "O", "Y", "O", "O", "O", "Y", "Y", "O", "In", "In", "In", "In", "In", "Y", "In", "In", "In", "Y", "In", "In", "In", "Y", "In"], "cartesian_positions_angstrom": [[1.34, 5.533, -15.945], [2.717, 2.734, -15.721], [1.094, 0.059, -15.61], [-0.524, 2.896, -15.757], [-0.679, 2.898, -13.59], [3.32, 0.358, -13.431], [3.968, 3.575, -12.792], [0.508, 1.53, -12.553], [3.308, 5.281, -11.336], [1.549, 2.686, -10.928], [4.826, 2.776, -10.852], [-0.003, 5.523, -10.764], [1.679, 4.694, -10.33], [3.221, 1.76, -10.163], [-1.651, 4.757, -10.118], [-0.057, 2.418, -9.819], [1.652, 4.65, -8.313], [3.236, 1.855, -8.202], [-1.639, 4.665, -8.186], [-0.01, 1.9, -8.039], [0.034, 5.576, -7.564], [3.211, 5.592, -7.515], [1.681, 2.834, -7.477], [4.777, 2.819, -7.44], [-0.004, 0.001, -5.566], [4.847, 2.81, -5.513], [0.007, 5.602, -5.601], [1.629, 2.813, -5.54], [1.617, 4.684, -4.883], [3.233, 1.846, -4.882], [-1.614, 4.692, -4.89], [0.003, 1.87, -4.893], [1.619, 4.675, -2.929], [3.239, 1.87, -2.929], [-1.619, 4.675, -2.929], [0.0, 1.87, -2.929], [0.0, 0.0, -2.296], [4.858, 2.805, -2.296], [0.0, 5.61, -2.296], [1.619, 2.805, -2.296], [0.0, 0.0, -0.316], [4.858, 2.805, -0.316], [0.0, 5.61, -0.316], [1.619, 2.805, -0.316], [1.619, 4.675, 0.316], [3.239, 1.87, 0.316], [-1.619, 4.675, 0.316], [0.0, 1.87, 0.316], [1.619, 4.675, 2.296], [3.239, 1.87, 2.296], [-1.619, 4.675, 2.296], [0.0, 1.87, 2.296], [0.0, 0.0, 2.929], [4.858, 2.805, 2.929], [0.0, 5.61, 2.929], [1.619, 2.805, 2.929], [-0.013, -0.008, 4.912], [4.837, 2.844, 4.925], [0.045, 5.6, 5.028], [1.588, 2.782, 4.915], [1.715, 4.585, 5.632], [3.229, 1.925, 5.502], [-1.648, 4.692, 5.517], [-0.05, 1.862, 5.511], [0.288, 5.528, 7.39], [4.789, 2.912, 8.128], [-0.169, 1.818, 7.492], [-1.604, 4.867, 7.606], [2.864, 5.459, 7.957], [1.436, 2.858, 8.038], [3.181, 1.877, 7.564], [2.133, 0.033, 10.036], [6.326, -0.267, 9.96], [1.32, 2.216, 9.948], [-1.474, 3.424, 10.071], [-0.691, 1.598, 10.947], [2.901, 3.294, 10.967], [3.661, 1.212, 10.987], [1.987, -0.804, 13.525], [-1.231, -0.596, 13.698], [0.62, 2.225, 13.755], [-1.23, 1.312, 16.18], [2.098, 1.263, 16.152], [3.676, -1.52, 16.454], [0.458, -1.511, 16.17], [3.706, 0.336, 19.014], [-1.173, 3.148, 19.0], [0.463, 0.354, 18.977], [2.152, 3.109, 18.909], [0.465, 2.277, 21.621], [-1.166, -0.607, 21.645], [-2.791, 2.203, 21.642], [2.0, -0.542, 21.727]]}, "structure_relaxed_in_r2scan": {"lattice_angstrom": [[6.478, 0.0, 0.0], [-3.239, 5.61, 0.0], [-2.347, -4.244, 40.136]], "species": ["In", "In", "In", "Y", "O", "In", "Y", "Y", "O", "O", "O", "O", "Zn", "Zn", "Zn", "Zn", "O", "O", "O", "O", "Zn", "Zn", "Zn", "Zn", "O", "O", "O", "O", "Zn", "Zn", "Zn", "Zn", "O", "O", "O", "O", "Zn", "Zn", "Zn", "Zn", "O", "O", "O", "O", "Zn", "Zn", "Zn", "Zn", "O", "O", "O", "O", "Zn", "Zn", "Zn", "Zn", "O", "O", "O", "O", "Zn", "Zn", "Zn", "Zn", "Zn", "Zn", "O", "O", "Zn", "Zn", "O", "Y", "O", "O", "O", "Y", "Y", "O", "In", "In", "In", "In", "In", "Y", "In", "In", "In", "Y", "In", "In", "In", "Y", "In"], "cartesian_positions_angstrom": [[1.328, 5.506, -15.874], [2.76, 2.767, -15.772], [1.051, -0.057, -15.63], [-0.466, 2.832, -15.772], [-0.642, 2.881, -13.621], [3.22, 0.4, -13.456], [3.999, 3.598, -12.86], [0.511, 1.532, -12.523], [3.297, 5.264, -11.345], [1.523, 2.675, -10.888], [4.836, 2.775, -10.886], [0.002, 5.537, -10.768], [1.674, 4.683, -10.342], [3.226, 1.774, -10.18], [-1.649, 4.754, -10.148], [-0.089, 2.421, -9.804], [1.652, 4.65, -8.32], [3.235, 1.861, -8.21], [-1.643, 4.668, -8.207], [-0.019, 1.906, -8.023], [0.032, 5.579, -7.588], [3.211, 5.589, -7.523], [1.68, 2.837, -7.484], [4.77, 2.828, -7.437], [-0.001, -0.001, -5.561], [4.846, 2.811, -5.503], [0.01, 5.599, -5.606], [1.633, 2.81, -5.536], [1.618, 4.683, -4.896], [3.234, 1.842, -4.894], [-1.612, 4.695, -4.9], [0.004, 1.871, -4.907], [1.619, 4.675, -2.929], [3.239, 1.87, -2.929], [-1.619, 4.675, -2.929], [0.0, 1.87, -2.929], [0.0, 0.0, -2.296], [4.858, 2.805, -2.296], [0.0, 5.61, -2.296], [1.619, 2.805, -2.296], [0.0, 0.0, -0.316], [4.858, 2.805, -0.316], [0.0, 5.61, -0.316], [1.619, 2.805, -0.316], [1.619, 4.675, 0.316], [3.239, 1.87, 0.316], [-1.619, 4.675, 0.316], [0.0, 1.87, 0.316], [1.619, 4.675, 2.296], [3.239, 1.87, 2.296], [-1.619, 4.675, 2.296], [0.0, 1.87, 2.296], [0.0, 0.0, 2.929], [4.858, 2.805, 2.929], [0.0, 5.61, 2.929], [1.619, 2.805, 2.929], [-0.015, 0.014, 4.902], [4.844, 2.871, 4.911], [0.03, 5.632, 4.955], [1.579, 2.84, 4.933], [1.66, 4.676, 5.651], [3.228, 1.933, 5.468], [-1.633, 4.732, 5.534], [-0.049, 1.882, 5.496], [0.313, 5.512, 7.692], [4.825, 2.925, 8.13], [-0.19, 1.769, 7.482], [-1.636, 4.838, 7.555], [2.854, 5.384, 7.993], [1.499, 2.358, 8.131], [3.244, 1.911, 7.477], [2.197, -0.204, 10.323], [6.352, -0.477, 9.969], [1.385, 1.977, 10.024], [-1.454, 3.21, 10.081], [-0.676, 1.378, 10.99], [2.922, 3.118, 11.064], [3.686, 1.069, 11.181], [1.881, -0.971, 13.631], [-1.233, -0.554, 13.7], [0.656, 2.316, 13.684], [-1.195, 1.342, 16.173], [2.124, 1.246, 16.006], [3.674, -1.491, 16.453], [0.431, -1.528, 16.184], [3.69, 0.407, 18.954], [-1.146, 3.192, 18.993], [0.46, 0.379, 18.944], [2.131, 3.155, 18.912], [0.457, 2.217, 21.668], [-1.15, -0.576, 21.645], [-2.793, 2.23, 21.642], [2.079, -0.567, 21.638]]}}], "notes_on_the_results": {"notes": ["in cell 1 one or more of the contact's atoms have at least four O neighbours, as in their oxide, which the mixed layer's thickness can miss; the barrier is that of this reacted interface", "in cell 1 the two interfaces together hold much more O than the semiconductor's formula gives, as the search could add and remove atoms; a real contact with less O to draw on could have another barrier", "at electron barriers under 0.37 eV the Fermi level is inside r²SCAN's own conduction band, whose electrons may hold the barrier up", "a negative interface energy may mean that the two crystals gain by reacting, or may come from where a free chemical potential was put in its range. The barrier is that of the arrangements found, and another search could give a different one", "the search could add or remove atoms at the chemical potentials given, as if from a reservoir, and the interface energy includes what that gained; had the two crystals been their only source, with pure elements left over, the same cells would give −0.12 J/m², or less if those elements reacted in turn"]}, "run_times": ["structure search with the learned potential PET-MAD (93 atoms): 517 s on 16 vCPUs (AMD EPYC).", "r²SCAN relaxation in our DFT code (93 atoms): 89 s on 16 vCPUs (AMD EPYC).", "r²SCAN single point in our DFT code (93 atoms): 331 s on 16 vCPUs (AMD EPYC)."]}